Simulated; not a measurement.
{"formula": "Ta2Mn3Al", "space_group": "P6_3/mmc", "property": "electric field gradients and quadrupole couplings", "method": {"name": "r²SCAN", "program": "dft", "known_error": "In our tests on 74 crystals, none a known magnet or with a U, 83 quadrupole couplings lay typically 10% from the measured ones, but small ones can be far off, and in four salts with nearly degenerate d orbitals Fe's Mössbauer splittings were mostly 1.6 to 3 times too large."}, "notes": ["The gradients are for atoms at rest. Vzz is the tensor's principal value of largest size. A coupling is the size of eQVzz/h, for the isotope's tabulated quadrupole moment Q (Stone, IAEA, INDC(NDS)-0833, 2021).", "Spin–orbit coupling is left out, which can move the gradients at and beside Ta. In our tests it moved some heavy elements' by next to nothing, and Bi's in Bi₂Se₃ by over half.", "The remaining notes are on the crystal's structure and ground state.", "r²SCAN can give a metal moments that are too large, or that the real one lacks, and can choose the wrong order."], "caution": "Some of these results are doubtful; see the notes after them.", "values": {"sites": {"Ta": {"Vzz_1e21_V_per_m2": 7.28, "asymmetry": 0.16, "isotope": "181Ta", "quadrupole_coupling_size_MHz": 558, "highest_NQR_line_MHz": 119}, "Mn": {"Vzz_1e21_V_per_m2": -2.91, "asymmetry": 0.08, "isotope": "55Mn", "quadrupole_coupling_size_MHz": 23.2, "highest_NQR_line_MHz": 6.96}, "Al": {"Vzz_1e21_V_per_m2": -1.41, "asymmetry": 0.1, "Vzz_axis": "at 33° to its shortest bond (to Mn)", "isotope": "27Al", "quadrupole_coupling_size_MHz": 5.0, "highest_NQR_line_MHz": 1.5}}}, "structure": {"cell": {"a": 4.94, "c": 8.157}, "sites": [["Ta", "4f", "1/3", "2/3", 0.0657], ["Mn", "6h", 0.8277, 0.6554, 0.25], ["Al", "2a", 0, 0, 0]], "relaxed_in": "r²SCAN", "starting_structure": "a guess, made by putting other elements into another crystal's structure, and relaxing or resizing it with learned potentials"}, "ground_state": {"method": "r²SCAN", "program": "dft", "energy_above_hull_meV_per_atom": 0, "magnetic_order": "antiferromagnetic"}, "notes_on_the_results": {"notes": ["Among the atoms of Al, Vzz lies along 2 different directions.", "By Löwdin's projections, Al's p orbital along the axis of Vzz holds 0.96 electrons, and the two across it 0.93 each on average. These counts move charge from anions to cations, so they compare only between sites with like neighbours, and to about 0.03 electron. In our tests an imbalance of under 0.2 electron followed the gradient poorly.", "At Ta and Mn, a coarser mesh of k-points may change the gradient by up to a quarter, or by 0.04 × 10²¹ V/m² where it is small.", "The gradients are those of the magnetic state, whose order, uneven filling of the orbitals or slight distortion can give a site a gradient or an asymmetry that the structure's symmetry forbids. Where it makes a site's atoms differ, the largest is given. Vzz runs from −2.91 to −2.50 at Mn. An NQR line leaves out the hyperfine field of that order, which would split it.", "The remaining notes are on the crystal's structure and ground state.", "A non-collinear magnetic order, of which none was calculated, is likely to be lower.", "In its magnetic order, a distortion strains the crystal by up to 1.6% and shifts atoms by up to 0.04 Å, which is averaged out in the structure that is given."]}, "run_times": {"this_property": ["r²SCAN single point with electric field gradients, 2 runs (12 atoms, spin-polarised): 68 s (480 k-points) and 2.2 min (1,080 k-points) on 16 vCPUs (AMD EPYC).", "r²SCAN single point (12 atoms, 480 k-points, spin-polarised): 66 s on 16 vCPUs (AMD EPYC).", "Together these used 70 vCPU-minutes."]}}